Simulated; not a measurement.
{"formula": "CrRu3", "space_group": "Imm2", "property": "magnetocrystalline anisotropy and orbital moments", "method": {"name": "r²SCAN with spin–orbit coupling, in the projected form, by second variation, summed by tetrahedra", "program": "dft", "known_error": "On 20 ferromagnetic metals in our tests, given their measured structures and orders, it had the measured easy direction for 16 and the anisotropy constant within a factor of two for 10, but another order can reverse its sign. r²SCAN has no unique form for spins that can tilt. On 60 random magnets with small cells, in the DFT code but with smearing, older PAW data and coarser k-meshes, the spin–orbit part in its multicollinear form, which we trust less, differed from the projected form's by a median of 21%, and had the other sign for 6. In the projected form, second variation came within 10% of self-consistent runs for 56 of the 58 of those that had both."}, "notes": ["The anisotropy is for 0 K, and includes the dipolar energy. We haven't tested the orbital moments against measurements.", "An element's sites are numbered as they come in the structure.", "The remaining notes are on the crystal's structure and ground state.", "r²SCAN puts the magnetic metals Cr, Fe and Co too low in energy beside many of their compounds, so one that has been made can seem unstable, most of all where that element is among its competing phases.", "r²SCAN can give a metal moments that are too large, or that the real one lacks, and can choose the wrong order."], "caution": "The crystal's structure or ground state is in some doubt; see the notes after the results.", "structure": {"cell": {"a": 2.692, "b": 8.535, "c": 4.657}, "sites": [["Cr", "2a", 0, 0, 0], ["Ru", "2b", 0, 0.5, 0.0025], ["Ru", "4d", 0, 0.2486, 0.6722]], "relaxed_in": "r²SCAN", "starting_structure": "a calculated one from the Alexandria database"}, "values": {"anisotropy_constant_MJ_per_m3": 0.45, "anisotropy_energy_meV_per_magnetic_atom": 0.15, "easy_axis": "b", "hard_axis": "[1 0 0.72]", "direction_is_clear_of_the_k_point_error": true, "orbital_moments_μB": {"spins along b": {"Cr": 0.001, "Ru1": -0.006, "Ru2": 0.013}, "spins along [1 0 −0.46]": {"Cr": 0.01, "Ru1": -0.006, "Ru2": 0.019}}}, "ground_state": {"method": "r²SCAN", "program": "dft", "energy_above_hull_meV_per_atom": 39, "magnetic_order": "antiferromagnetic"}, "notes_on_the_results": {"notes": ["In the calculated order, spins are opposed in all of the Cr–Cr pairs at 2.69 Å. The real crystal's pattern can be another.", "Spin–orbit coupling is added to the collinear state by second variation. In r²SCAN the spin moments within atomic spheres are Cr ±2.43, Ru1 ±0.03, Ru2 ±0.26 μB.", "The easiest direction is b. Spins along [1 0 −0.46] cost 0.150 meV per magnetic atom more, and along [1 0 0.72], the hardest, 0.609. The barrier between the first two is K = 0.45 MJ/m³, to within about 0.04 from the k-points and how they are summed. The order has less symmetry than the crystal, and this is for the domain whose spins are reversed by the shortest step along [1 1 −1] and kept by that along [111].", "In meV per magnetic atom, the energy along [1 0 −0.46] less that along b is made of +0.114 from spin–orbit coupling in second variation with smearing, +0.013 from removing the smearing and +0.022 from the dipolar fields between the atoms (without a sample's shape). Half the change in each element's spin–orbit energy is Cr +0.042, Ru +0.067. That splits what two elements cause together equally between them, and would add up to the first part if second order were exact.", "Orbital moments are means over a site's atoms, projected on orthogonalised (Löwdin) atomic orbitals, in second variation, and positive where parallel to the atom's spin.", "The dipolar part is summed over the spin density of the run without spin–orbit coupling. It leaves out each atom's field on itself, taking an atom to be all the points that lie nearest to it.", "In its projected form, r²SCAN sees the spin density only along the direction that is being tested, so a tilt of the spins away from that direction has no exchange field.", "The finest k-mesh has 2,880 points. The directions' energies are summed on it by tetrahedra, which have no smearing but converge more slowly with the k-mesh. The density, the spin and orbital moments and the elements' shares have a Gaussian smearing of 0.1 eV. The PAW data and the cutoff, of 528 eV, are the defaults of the DFT code.", "The remaining notes are on the crystal's structure and ground state.", "In its magnetic order, a distortion strains the crystal by up to 0.4% and shifts atoms by up to 0.04 Å, which is averaged out in the structure that is given."]}, "run_times": {"this_property": ["r²SCAN single point (8 atoms, 360 k-points, spin-polarised): 73 s on 4 vCPUs (Intel Xeon).", "NumPy and SciPy, dipolar sum over the spin density: 5 s on 4 vCPUs (Intel Xeon).", "r²SCAN single point with force-theorem magnetic anisotropy, continued from the converged state (8 atoms, 360 k-points, 2,880-point k-mesh for the non-self-consistent bands, spin-polarised): 24 min on 4 vCPUs (Intel Xeon).", "Together these used 1.7 vCPU-hours."]}}